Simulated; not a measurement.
{"formula": "SrMnGe2O6", "space_group": "C2/c", "property": "effective masses", "method": {"name": "r²SCAN+U without spin–orbit coupling or phonons, as the bare bands' conductivity masses, averaged over each edge's carriers at 300 K", "program": "The DFT code and BoltzTraP2 26.3.1"}, "notes": ["A carrier's mass is the harmonic mean over directions.", "The distance to the next band is the least at one k-point, among the states within 0.1 eV of the edge.", "The moments are held in their order, which a real crystal may have lost at 300 K. Another order, even of nearly the same energy, can halve or double a heavy mass.", "Values are capped at 50 mₑ. A heavier mass is only rough, and the interpolation's noise can make it far too light.", "These masses can depend strongly on the U, and with the same U two codes differed by a quarter in one of our tests. Real carriers in such a crystal may hop as small polarons, which are left out.", "The remaining notes are on the crystal's structure and ground state.", "In our tests on oxides of divalent Mn or Ni, the gap in r²SCAN with a U was mostly too narrow, by up to 1.8 eV.", "r²SCAN+U can choose the wrong magnetic order, or give one to a crystal that really has none."], "caution": "Some of these results are doubtful; see the notes after them.", "structure": {"cell": {"a": 10.395, "b": 9.42, "c": 5.529, "beta": 104.74}, "sites": [["Sr", "4e", 0, 0.1914, 0.25], ["Mn", "4e", 0, 0.5936, 0.25], ["Ge", "8f", 0.2178, 0.0953, 0.7812], ["O", "8f", 0.1108, 0.413, 0.1392], ["O", "8f", 0.142, 0.2544, 0.6823], ["O", "8f", 0.1465, 0.0219, 0.0181]], "relaxed_in": "r²SCAN+U (U = 1.7 eV on Mn)", "starting_structure": "a calculated one from the Materials Project"}, "values": {"electron_mass_mₑ": 0.4, "electron_masses_by_direction_mₑ": {"along c": 0.37, "normal to the bc plane": 0.41, "along b": 0.42}, "electron_density_of_states_mass_mₑ": 0.39, "effective_density_of_conduction_states_at_300_K_per_cm3": 6.1e+18, "distance_to_the_next_conduction_band_of_its_spin_eV": 1.41, "hole_mass_mₑ": 16, "hole_masses_by_direction_mₑ": {"along c": 5.6, "along b": "over 50", "normal to the bc plane": "over 50"}, "hole_density_of_states_mass_mₑ": 9.8, "effective_density_of_valence_states_at_300_K_per_cm3": 7.8e+20, "distance_to_the_next_valence_band_of_its_spin_eV": 0.02}, "ground_state": {"method": "r²SCAN+U", "program": "dft", "energy_above_hull_meV_per_atom": 0, "magnetic_order": "antiferromagnetic"}, "notes_on_the_results": {"notes": ["Holes: 5.61 mₑ along c, 110 along b and 210 normal to the bc plane, with a harmonic mean of 15.6. Their density-of-states mass, with all bands and valleys, is 9.85 mₑ. At the edge's own wavevector, the next band of its spin lies 0.26 eV lower. Among the states within 0.1 eV of the edge, that vertical distance falls to about 0.02 eV.", "The magnetic cell is twice as large as the crystal's primitive cell. That folds the bands, so the next band can be the same one, brought from another wavevector."], "on_the_method": {"known_error": "We have no test on magnets or on bands as narrow as its holes', whose masses depend strongly on the functional and the U, and whose real carriers often hop as small polarons."}}, "run_times": {"this_property": ["r²SCAN+U single point with band energies, 6 runs (40 atoms, 72 k-points, spin-polarised): from 64 s (bands at 38 k-points) to 4.6 min (bands at 320 k-points) on 16 vCPUs (AMD EPYC), summing to 14 min.", "BoltzTraP2, band interpolation and Boltzmann transport (40 atoms, 10 bands, 279 irreducible k-points): 15 s on 4 vCPUs (AMD EPYC).", "Together these used 3.8 vCPU-hours."]}}